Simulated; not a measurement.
{"formula": "YAuSi3", "space_group": "P2/m", "property": "optical response and colour of a metal", "method": {"name": "r²SCAN", "program": "dft", "known_error": "In our tests on 21 metals, its reflectance near 633 nm missed the measured one by 4 percentage points in the median, but by 19 to 28 in copper, TiN and AuAl₂, and in an earlier test by 38 in VN."}, "notes": ["The spectrum is that of independent particles, without local fields or spin–orbit coupling. The free electrons' damping isn't calculated, but taken as 0.1 eV. The transitions between bands are smeared by 0.1 eV, and their lifetimes, which would smooth peaks and dips, are left out.", "A reflectance is a flat surface's at normal incidence, and the colour is that of its mirror reflection in daylight. They and ε are means over polarisations. The film is free-standing and has that mean ε, and the sunlight is AM1.5G. The sphere is far smaller than the wavelength, and a value for a range is a mean over photon energy. The dip is the lowest clear local minimum from 390 to 750 nm, and its place is only rough.", "r²SCAN puts the filled d bands of Au too high, so any transitions from them begin too low, in a true metal by some tenths of an eV.", "The lowest plasmon is taken as the first energy at which ε₁ rises through zero with an ε₂ under 2, or under 5 if that zero is sharp. The strongest peak of energy loss can lie far higher. Over 8 eV ε₁ often grazes zero, so the plasmon can be many eV wide, and another zero could have counted. Its energy hasn't been tested against measurement."], "structure": {"cell": {"a": 4.328, "b": 3.948, "c": 11.053, "beta": 98.7}, "sites": [["Y", "2m", 0.1964, 0, 0.347], ["Au", "2n", 0.3147, 0.5, 0.7708], ["Si", "2m", 0.432, 0, 0.0986], ["Si", "2n", 0.1019, 0.5, 0.1062], ["Si", "2n", 0.2716, 0.5, 0.5494]], "relaxed_in": "r²SCAN", "starting_structure": "a calculated one from the Alexandria database"}, "values": {"unscreened_plasma_energy_of_free_electrons_eV": 3.62, "least_unscreened_plasma_energy_over_polarisations_eV": 2.17, "polarisation_of_plasmon_and_onset": "in the direction in which the crystal conducts best", "lowest_plasmon_eV": 16.11, "interband_onset_eV": null, "reflectance_percent": {"450 nm": 52, "550 nm": 51, "633 nm": 52, "650 nm": 52}, "permittivity_at_633_nm": {"ε1": 7.1, "ε2": 22}, "dip_in_reflectance": {"wavelength_nm": 490, "reflectance_percent": 50}, "interband_ε2": {"0.5 eV": 48, "0.75 eV": 32, "1 eV": 27, "1.25 eV": 24, "1.5 eV": 22, "2 eV": 22, "3 eV": 19, "5 eV": 9.6}, "colour_CIELAB": {"L*": 77, "a*": 1, "b*": 0, "C*": 1}, "sunlight_absorbed_by_an_opaque_piece_percent": 45, "daylight_through_a_10_nm_film_percent": 21, "width_of_hyperbolic_range_eV": 0.0, "absorption_of_a_small_sphere_in_water_um2_per_um3": {"400 to 700 nm": 11, "700 to 1350 nm": 4.8}, "mean_interband_ε2_from_800_to_2500_nm": 29}, "ground_state": {"method": "r²SCAN", "program": "dft", "energy_above_hull_meV_per_atom": 97, "magnetic_order": "none"}, "notes_on_the_results": {"notes": ["The free electrons' plasma energy is 3.62 eV (4.3 along b, 4.0 perpendicular to the bc plane and 2.2 along c). The plasmon is given for light polarised in the direction in which the crystal conducts best. That polarisation's ε₁ first rises through zero at 1.46 eV, but with an ε₂ of 23 that is too damped to count as a plasmon. The lowest zero that is sharp, or has little loss, is the plasmon at 16.11 eV.", "For light polarised in the direction in which the crystal conducts best, the ε₂ of the transitions between bands is already over 1 at 0.3 eV, the lowest energy that is looked at, so no onset is given. A clear window, in which it stays under 1 just above the plasmon, is looked for only where the plasmon lies under 5 eV.", "The absorption of a small sphere of it in water has no strong, clear peak between 0.5 and 5 eV, but rises to 56 μm² per μm³ by 5 eV. The sphere's plasmon needs ε₁ near −3.5 and a small ε₂.", "From 0.3 eV, the lowest energy that is looked at, to 1.50 eV, ε₁ is negative for one polarisation and positive for another, and that is the widest of several such stretches. But to count as hyperbolic it has to be larger in size than ε₂ in both, and no such range is 0.05 eV wide. Within that stretch it comes nearest at 0.44 eV, where ε is −49 + 83i along b and 19 + 32i along c."]}, "run_times": {"this_property": ["r²SCAN single point with independent-particle optics (10 atoms, 320 k-points, 80-point k-mesh for the optics, 108 bands, k·p interpolation between the k-points): 76 s on 4 vCPUs (AMD EPYC)."]}}